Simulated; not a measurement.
{"material": "amorphous Al₁O₁.₀₉N₀.₂₇ on SiGe", "family": "amorphous insulators on silicon, germanium and other cubic channels", "design": {"channel": "SiGe", "host": "Al", "guest": null, "share": 0.2, "nitrogen": 0.2}, "what": "band alignment of amorphous Al₁O₁.₀₉N₀.₂₇ and SiGe(001), as the mean of 10 stacks", "method": "A stack is periodic, with two abrupt interfaces on SiGe(001), and has no native oxide, interlayer or hydrogen. No fixed charge is added. The insulator has just enough extra anions to take the electrons of the faces' cut bonds. The channel is an unstrained, ordered cell of eight atoms, and not a random alloy. The insulator was melted and quenched between the faces by the learned potential PET-MAD, with every mass set to 25 u, under restraints that keep the channel whole, its back bonds free of anions, the anions apart and the film unpolarised. Then r²SCAN relaxed it for up to about eight steps at one k-point, with the channel's inner planes held, and lined up the two sides by the potentials at their atoms. The insulator's edges are medians over 6 cells of the glass alone, which PET-MAD quenched and r²SCAN relaxed. They are from PBE0 with 1/ε∞ of exact exchange, in one snapshot of PET-MAD's zero-point and 300 K vibrations. The channel's edges are HSE06's at r²SCAN's lattice, with the valence edge raised as spin–orbit coupling raises r²SCAN's. The code is our DFT code, but for the channel's lattice and spin–orbit shift and the glass's ε∞, which are VASP's. VASP is version 6.6.1, in our patched build r9 for the channel, and our patched build r10 for the permittivity. Stacks and cells of the glass are tested by their structures, with limits of our own, and those that fail are left out of the means. A stack fails if no chain of bonds leads through its insulator, if it holds a molecule of N₂, or if it partly crystallised. A cell of the glass fails for either of the last two reasons, and also counts as partly crystallised if neighbouring cations' bond-order vectors q₆ overlap by over 0.5 on average. One with a bond between two anions is also run in r²SCAN on 2×2×2 k-points, and fails unless it has a gap of at least 0.5 eV there. Any that fail several tests are counted under only one. The method's own check against measurements was made without these tests. PET-MAD gives forces in two ways, as the gradient of its energy and by a quicker direct prediction, which needn't agree with it. The glass alone was quenched with the gradient. The stacks, and the glasses in the method's own check against measurements, were quenched with the direct forces. On average, the middles of the stacks' films are 94% as dense as the glass. In 2 of the 10 stacks that count, the potential bends inside the channel as if that had lost electrons to the film. The optical permittivity is from r²SCAN in VASP.", "check_against_measurements": {"summary": "This method failed its check, against internal photoemission from one group on 12 channels and photoemission from seven groups on silicon. Between channels, a change in the insulator's conduction edge over the channel's valence edge was 0.68 eV off (root mean square), where 0.5 was allowed and predicting no change gives 0.70. A change of insulator was 0.69 eV off for electrons, against 0.64, and 0.87 for holes, against 0.92. Without silica, both were about twice as far off as predicting no change. Against internal photoemission, the conduction edges of insulators other than silica lay 0.5 eV too low on silicon, on average, and 0.5 eV too high on germanium. Barriers for holes were 0.7 eV too high on average, and Al₂O₃'s and HfO₂'s on silicon 0.9 to 2.3 eV too high. Nine of the alloy channels weren't compared, SiGe among them. The channel's gap, which the barrier for electrons subtracts, is unchecked, as are the density, the permittivity and the bonds.", "properties": {}}, "caveats": ["The potential feels no long-range field, and it sets where the ions near the interface end up, and so the interface's dipole. Melting eight pairs again in r²SCAN moved their mean barriers by up to 0.7 eV, and the standard errors leave that out.", "A stack has a gap if r²SCAN gives it over 0.3 eV at its one k-point. The others are averaged in, and the mean is unsound if they are the majority.", "By our own rule, a cell is partly crystallised if its cations' strongest Bragg peak is over half a perfect crystal's. Glassy ones have 0.15 to 0.4 of it, and some lie between.", "The hybrid's gaps of these glasses can miss those of real films by about 2 eV either way. Silica's is 9.9 eV against a measured 8.9 (Afanas'ev and Stesmans, 2000)."], "percent_of_stacks_with_a_gap": 70.0, "channel_gap_ev": 0.881, "values": {"electron_barrier_ev": 2.076, "hole_barrier_ev": 2.919, "insulator_gap_ev": 5.876, "density_g_cm3": 2.942, "optical_permittivity": 2.98}, "standard_errors_of_sampling": {"electron_barrier_ev": 0.164, "hole_barrier_ev": 0.186, "insulator_gap_ev": 0.108, "density_g_cm3": 0.034, "optical_permittivity": 0.022}, "standard_deviation_between_stacks_ev": 0.515, "with_the_glass_edges_from": {"r2scan": {"electron_barrier_ev": 1.417, "hole_barrier_ev": 1.434}, "hse06": {"electron_barrier_ev": 1.609, "hole_barrier_ev": 2.152}, "dielectric_dependent_pbe0_at_rest": {"electron_barrier_ev": 2.218, "hole_barrier_ev": 3.026}}, "tests_of_the_structures": {"stacks": {"calculated": 10, "passed": 10}, "cells_of_the_glass": {"calculated": 6, "passed": 6}}, "definitions": "The barrier for holes is the channel's valence edge less the insulator's, and that for electrons is the insulator's conduction edge less the channel's. By our own rule, the glass's valence edge passes over one filled level for every 20 anions, which in oxides usually puts it 0.2 to 0.7 eV under the highest, and with nitrogen can put it further. Its conduction edge passes over up to as many empty levels that are spread over fewer than ten atoms.", "run_times": ["r²SCAN and HSE06 on the channel's crystal in our DFT code (8 atoms): 40 s on 16 vCPUs (AMD EPYC).", "melt and quench of the insulator on the channel with PET-MAD, 10 runs (254 atoms): 890 to 4,679 s each on 16 vCPUs (AMD EPYC, Intel Xeon).", "r²SCAN relaxation of the stack in our DFT code, 10 runs (254 atoms): 188 to 488 s each on 16 vCPUs (Intel Xeon).", "melt, quench and vibrations of the glass with PET-MAD, on its energy's gradient, 6 runs (130 atoms): 3,386 to 4,934 s each on 4 vCPUs (Intel Xeon).", "r²SCAN relaxation of the glass in our DFT code, 6 runs (130 atoms): 61 to 313 s each on 16 vCPUs (AMD EPYC, Intel Xeon).", "levels of the glass in our DFT code, once with HSE06 and twice with dielectric-dependent PBE0, 6 runs (130 atoms): 132 to 241 s each on 16 vCPUs (AMD EPYC)."]}